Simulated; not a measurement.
{"formula": "BaSb2O6", "space_group": "P-31m", "property": "point defect", "of": {"defect": "Tb on Ba's site"}, "method": {"name": "r²SCAN supercell at one k-point, searched from several starting structures in PBEsol, relaxed in VASP, given its energies by single points in our DFT code, corrected for its size, and set against HSE06's band edges, with the 4f electrons of Tb held in the core, as many as Tb³⁺ has", "program": "VASP 6.6.1 for the supercells' structures, with our DFT code for their energies, our DFT code for the band edges and the permittivity, and pydefect 0.10.1 for the correction", "known_error": "This sort of defect wasn't checked systematically, but donors' levels deeper than 0.1 eV were 0.4 eV from measured ones on average, and anion vacancies' 0.6 eV; any level at which the 4f shell of Tb gains or loses an electron is missing, and so is any charge that needs one; formation energies were 0.5 eV off for Schottky and Frenkel pairs, nearly all in halides, and a like calculation of neutral oxygen vacancies was 0.8 eV off. All those tests but the oxygen vacancies' had VASP's energies for the supercells, and not our DFT code's. The cells weren't relaxed again in our DFT code, which would usually change the energies only slightly."}, "notes": ["Charges from +1 to −1 were calculated, in a supercell of 72 atoms whose images lie 10.6 Å apart. There, at one mean-value k-point, away from Γ, VASP relaxed ten defect structures with PBEsol, and then, with r²SCAN, the best at each charge that the defect held. A relaxation stops, often at its first step in the second functional, once it is predicted to gain under 4 meV more in the first or 8 meV in the second, and that gain is counted. One that runs out of steps may have up to 50 meV left. The size correction (after Kumagai and Oba) uses a static permittivity of 7.7 to 10.1 by axis.", "The competing phases have Tb only as trivalent, so a real phase with another valence could raise the defect's least cost.", "The remaining notes are on the crystal's structure and ground state.", "The gap in r²SCAN is typically 20 to 30% too narrow, by our tests."], "caution": "Some of these results are doubtful; see the notes after them.", "values": {"host_band_gap_eV": 4.83, "stable_charges": [1, 0], "further_charges_may_be_stable": true, "transition_levels": [{"charges": "+1/0", "above_valence_band_eV": null, "below_conduction_band_eV": null}], "formation_energy_with_fermi_level_at_valence_band_top_eV": {"+1": -1.74, "0": null, "-1": 7.57}, "formation_energy_with_fermi_level_in_mid_gap_eV": 0.68, "growth_for_these_energies": {"favours_the_defect": "most", "chemical_potentials_from_elements_at_0_K_eV": {"Tb": -7.4, "Ba": -5.76}, "in_equilibrium_with": ["solid SbO₂ from the Materials Project", "solid TbSbO₄ from the Materials Project"]}, "unpaired_electrons_outside_4f_shells": {"+1": 0, "0": 1}}, "structure": {"cell": {"a": 5.323, "c": 5.808}, "sites": [["Ba", "1a", 0, 0, 0], ["Sb", "2d", "1/3", "2/3", 0.5], ["O", "6k", 0.3851, 0, 0.6928]], "relaxed_in": "r²SCAN", "starting_structure": "a measured one from the Crystallography Open Database"}, "ground_state": {"method": "r²SCAN", "program": "our DFT code", "energy_above_hull_meV_per_atom": 0, "magnetic_order": "none"}, "notes_on_the_results": {"notes": ["Aligned by the mean electrostatic potential, HSE06's valence-band top lies 0.80 eV below r²SCAN's, and its conduction-band bottom 0.31 eV above r²SCAN's, whose gap is 3.72 eV with the supercell's settings. These values leave out spin–orbit coupling, which hardly changes the ground state's gap. Unless it is said below, a deep level stays put while those edges move, so its depth changes by that edge's shift.", "The formation energies and levels are from single points in our DFT code with r²SCAN, at the same k-point, on the structures that VASP relaxed: the perfect cell's and the defect's at charges of +1 and −1, and also as the trapped electron distorts it. The elements' energies are our DFT code's too, as the chemical potentials are. The structures, the spins, the orbitals that decide which states count and the relaxation that follows a capture are VASP's. So are r²SCAN's own gap and band edges above. Our DFT code holds the 4f electrons of Tb in the core too, with an f projector that was set by agreement with VASP.", "It isn't known whether the defect can turn negative.", "At a charge of +1, it has 6 O at 2.47 to 2.57 Å, where Ba had 6 O at 2.72 Å. At a charge of 0 the defect has the localised electron. 31% of its orbital is on one Sb, with 52% in all on five O nearby. The Sb's 6 bonds to O, of 1.98 to 2.07 Å, lengthen by between 0.01 and 0.36 Å.", "At a charge of −1 it or the atoms near it can rearrange, but the best such structure that was found misses being stable by 0.16 eV where it comes nearest: it has 4 O at 2.19 to 2.36 Å, where Ba had 6 O at 2.72 Å (of which 3 O are now 3.13 to 3.20 Å away), and lies 0.8 Å off the site, and one O atom has moved 1.0 Å towards the defect's site.", "The following capture's numbers are only for information, and aren't settled, since the energy of one of its two charges isn't. At a charge of 0 the defect can capture a hole from the valence-band top, which frees 4.32 eV. The atoms then move, by 4.0 amu^½ Å in mass-weighted distance, and give 1.51 eV to phonons, so the emission peaks at 2.80 eV. Of that relaxation, 0.30 eV is the correction for the cell's size, mostly for the ions' polarisation beyond it. The motion and its forces are only those within the cell. By the forces that set off that motion, the phonons' mean energy is 58 meV, and so the Huang–Rhys factor is 26. That makes the band 0.70 eV wide at half its height in the cold, and 0.78 eV at 300 K. The two states' parabolas cross 1.3 eV up, which is the classical barrier to capture without light. Any error in HSE06's gap passes into these energies.", "The 4f electrons of Tb are held in the core, so any band edge, level or trapping that they would bring is left out. At a charge of −1 the extra electrons spread widely from each of the search's usual starting structures that settled in PBEsol, whose conduction band lies too low. So three distorted starting structures were relaxed again at a k-point where that band lies 0.69 eV higher. The lowest structure that kept those electrons localised was relaxed in r²SCAN at the usual k-point, and kept them there too.", "At a charge of 0 the electron is loosely trapped. In our tests such ones came out up to 1.1 eV deeper than in HSE06, so that charge's energy and levels aren't settled.", "These numbers aren't settled, and are only for information. With the Fermi level at the valence-band top, the formation energy came out at 2.58 eV at a charge of 0. A localised carrier's energy is from an orbital of the distorted cell without it, and moves with its band edge from r²SCAN to HSE06. Counted from the valence-band top, the runs put the level (+1/0) at 4.32 eV.", "O₂ is taken as no richer than at 1000 K and 1 bar, and all else is at 0 K. With the Fermi level less than 1.74 eV above the valence-band top its energy is below zero, so it would form until it had pushed the Fermi level back.", "Only the nearest neighbours are listed, so longer bonds may be left out. HSE06 often makes so wide a gap too narrow, by a few tenths of an eV or, in the widest, by over 2 eV, so levels may lie further from one edge or both than is given, and one just inside the true gap may be missed. The edges' error also passes into the formation energies of charged states, and of those with a shallow or localised carrier.", "The remaining notes are on the crystal's structure and ground state.", "Learned potentials relaxed some other structures of this formula and put them higher, and DFT didn't calculate them, so one may still be lower."]}, "run_times": {"this_property": ["Our DFT code, r²SCAN single point, 2 runs: 6 s (9 atoms, 81 k-points) and 42 s (72 atoms, 1 k-point) on 4 vCPUs.", "Our DFT code, r²SCAN single point, 3 runs (72 atoms, 1 k-point, charged cell): 28 to 34 s each on 16 vCPUs (Intel Xeon), summing to 91 s.", "Our DFT code, HSE06 single point with band energies (9 atoms, 4×4×4 k-mesh, bands at 2 k-points): 26 s on 16 vCPUs (AMD EPYC).", "Our DFT code, r²SCAN single point with band energies, 2 runs (9 atoms, 180 k-points): 10 s (bands at 4 k-points) and 16 s (bands at 18 k-points) on 4 vCPUs.", "Our DFT code, r²SCAN DFPT Γ-point phonons, permittivity and Born charges with their ground state (9 atoms, 81 k-points, further k-points of its own for the field's response): 18 s on 16 vCPUs (AMD EPYC).", "pydefect, finite-size charge corrections, 14 runs: 2 to 4 s each on 4 vCPUs, summing to 45 s.", "Its runs, timed or not, include those on the perfect crystal, and any on an element, but not those behind its hull of competing phases."]}}